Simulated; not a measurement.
{"formula": "LaIrPtAl2", "space_group": "P4/nmm", "property": "surface energy and work function", "of": {"face": "(0 0 1)", "terminations": ["half a plane of La, with Al at 1.22 Å beneath it as cut", "half a plane of La, with Pt at 1.32 Å beneath it as cut"]}, "method": {"name": "r²SCAN on a slab", "program": "dft", "known_error": "In our r²SCAN tests, work functions were 0.2 eV too low on average and up to 0.7 (37 faces of 16 crystals), and five elements' mean surface energies within 21% of measurement; compounds' are untested."}, "notes": ["The surface stress is rough: in our test on one face of a metal, it went from 0.8 to 1.9 N/m with the mesh and the thickness.", "The cut leaves half of one plane on each side, and a face that ends in a whole plane can have very different values.", "The cut breaks 21.2 La–Al (3.30 to 3.43 Å), 10.6 La–Ir (3.25 Å), 10.6 La–Pt (3.34 Å) and 5.3 Pt–Al (2.54 Å) bonds per nm², for the two new faces together.", "The slab's two sides differ, so its energy and stress are their means, and any pair of numbers is in the order of the terminations.", "The slab is bare and stoichiometric. A learned potential (PET-OMat) chose its cut and starting positions, from which r²SCAN relaxed it, with its middle held. A reconstruction may have been missed, and no other thickness was tried.", "The values leave out spin–orbit coupling."], "values": {"mean_surface_energy_J_per_m2": 1.57, "work_function_eV": [2.57, 2.31], "mean_tensile_surface_stress_averaged_over_directions_N_per_m": 1.3, "outer_atoms_move_out_from_slab_middle_A": [{"La": -0.29}, {"La": -0.32}]}, "structure": {"origin_choice": 2, "cell": {"a": 4.34, "c": 10.171}, "sites": [["La", "2c", 0.25, 0.25, 0.2383], ["Ir", "2a", 0.75, 0.25, 0], ["Pt", "2c", 0.25, 0.25, 0.6318], ["Al", "2b", 0.75, 0.25, 0.5], ["Al", "2c", 0.25, 0.25, 0.8817]], "relaxed_in": "r²SCAN", "starting_structure": "a guess, made by putting other elements into another crystal's structure, and relaxing or resizing it with learned potentials", "slab": {"atoms": 40, "thickness_A": 20.3, "surface_cell": {"a": 6.14, "b": 6.14, "gamma": 90.0}}}, "ground_state": {"method": "r²SCAN", "program": "dft", "energy_above_hull_meV_per_atom": 0, "magnetic_order": "none"}, "notes_on_the_results": {"notes": ["Another cut of this face gives 1.54 J/m², as the mean of its two sides."]}, "run_times": {"this_property": ["The learned potential PET-OMat, first guess at the structure, which DFT may not use (10 atoms): 10 s on 4 vCPUs (AMD EPYC).", "The learned potential PET-OMat, screening and relaxations of candidate slabs, 3 runs (at most 112 atoms): from 19 s (1 face) to 3.0 min (13 faces) on 16 vCPUs (Intel Xeon), summing to 4.0 min.", "r²SCAN relaxation in a fixed cell, 4 runs (cell with vacuum): from 25 s (20 atoms, 81 k-points, 5 steps) to 72 s (30 atoms, 36 k-points, 6 steps) on 16 vCPUs (Intel Xeon), summing to 3.5 min.", "r²SCAN single point, 8 runs: from 16 s (10 atoms, 1,183 k-points) to 66 s (30 atoms, 78 k-points, cell with vacuum) on 16 vCPUs (Intel Xeon), summing to 4.8 min.", "Together these used 3.3 vCPU-hours.", "These runs were for 4 cuts of its faces together."]}}